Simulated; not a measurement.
{"formula": "FeCr2S4", "space_group": "Fd-3m", "property": "phonon-limited electrical resistivity", "method": {"name": "An attempt at harmonic phonons and their coupling to each spin's electrons by linear response in PBEsol, without spin–orbit coupling, and then at the Boltzmann equation with the spins held as they came out, whose result our own script scales to the converged plasma energies", "program": "dft"}, "notes": ["Magnons and disorder of the spins are left out. They add to the resistivity and mix the two spins' currents, the more so the nearer the ordering temperature is, which isn't calculated here.", "These numbers are for spins that are held in order, which can itself make directions differ. If the real crystal orders only below 300 K, or not at all, then at 300 K its current isn't polarised, and any disordered moments may scatter more than the phonons do.", "It's in PBEsol since the DFT code's linear response in r²SCAN doesn't take magnets.", "The remaining notes are on the crystal's structure and ground state.", "Without a U, r²SCAN can turn an insulating sulfide or selenide with moments into a metal, as r²SCAN did GaV₄S₈ in our tests, though most such metals had no gap in HSE06 either.", "r²SCAN can give a metal moments that are too large, or that the real one lacks, and can choose the wrong order."], "caution": "Some of these results are doubtful; see the notes after them.", "values": {"resistivity_300K_microohm_cm": null}, "structure": {"origin_choice": 2, "cell": {"a": 9.955}, "sites": [["Fe", "8a", 0.125, 0.125, 0.125], ["Cr", "16d", 0.5, 0.5, 0.5], ["S", "32e", 0.2583, 0.2583, 0.2583]], "relaxed_in": "r²SCAN", "starting_structure": "a measured one from the Crystallography Open Database"}, "measured": ["The measured Curie temperature is 167 K, by magnetometry, on a single crystal and a polycrystal (Tsurkan et al., arXiv:cond-mat/0407026, 2004)."], "ground_state": {"method": "r²SCAN", "program": "dft", "energy_above_hull_meV_per_atom": 0, "magnetic_order": "ferrimagnetic"}, "notes_on_the_results": {"notes": ["No value is given. It is a semimetal or a poor metal, with a plasma energy of 1.17 eV and 0.35 states per eV per atom in PBEsol for both spins together, whose few or slow carriers depend too much on the functional and the mesh.", "The run's numbers follow all the same. They may be far off.", "The DFT code relaxed the crystal again in PBEsol, starting from the ground state's magnetic order, where its volume is 7.6% smaller. The moments within its atoms' spheres are 15% below the ground state's, and its net moment is 2.03 μB per formula unit, against the ground state's 2.00. Linear response gave its harmonic phonons and their coupling to each spin's electrons, on a mesh that stands for a supercell 14 Å wide.", "With the spins held as they came out, the Boltzmann equation gives a perfect crystal 124 μΩ cm from phonons at 300 K. The mean free path, weighted by the current, is 14.4 nm.", "Carriers, in PBEsol: those of the majority spin have a plasma energy of 1.03 eV and 0.32 states per eV per atom, with λ = 0.22 and λ_tr = 0.26. Those of the minority have a plasma energy of 0.55 eV and 0.031 states per eV per atom, with λ = 0.060 and λ_tr = 0.060. λ_tr counts each collision by how much it turns the current.", "By Ziman's formula, each spin's conductivity goes as its plasma energy squared over λ_tr. If only phonons scatter, and no collision flips a spin, the current's spin polarisation is then −13%.", "One spin has only small pockets, whose carriers have few states of that spin to scatter to. By Ziman's formula they carry 56% of the current and give 91% of the mean free path, and the other spin's own path is 2.44 nm. Such pockets depend much on the functional, and collisions that flip a spin would shorten their carriers' paths most. The resistivity rests on them too, and may be far too low. So the mean free path and the polarisation aren't among the values.", "By Drude's formula, the resistivity is scaled from the plasma energies on the Fermi surface's mesh to the converged ones. On half as many points along each axis of that mesh, it differs by 3%. For a spin that carries much of the current, the density of states on the mesh for the Fermi surface is 9% below the converged one, so λ is probably about as much too low. The phonons' own mesh wasn't refined."], "on_the_method": {"known_error": "It leaves out magnons and disorder of the spins, and in our tests it gave 0.24 to 0.79 times the measured resistivities of seven magnets that are ordered at 300 K, and Fe's current a polarisation of 21%, against 77% measured in a film (arXiv:2412.20531). Those runs had passed the checks that this one failed."}}, "run_times": {"this_property": ["PBEsol single point, 2 runs (14 atoms, spin-polarised): 9 s (4×4×4 k-mesh) and 14 s (432 k-points) on 4 vCPUs (AMD EPYC).", "PBEsol relaxation (14 atoms, 6×6×6 k-mesh, spin-polarised, 5 steps): 10 s on 16 vCPUs (AMD EPYC).", "PBEsol DFPT electron–phonon coupling with its ground state and Boltzmann resistivity (14 atoms, 4×4×4 k-mesh, 2×2×2 q-mesh, 12×12×12 fine k- and q-mesh, spin-polarised): 18 min on 60 vCPUs (Intel Xeon).", "Together these used 18 vCPU-hours."]}}